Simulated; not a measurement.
{"formula": "CaY2", "space_group": "I4/mmm", "property": "electric field gradients and quadrupole couplings", "method": {"name": "r²SCAN", "program": "dft", "known_error": "In our tests on 74 crystals, none a known magnet or with a U, 83 quadrupole couplings lay typically 10% from the measured ones, but small ones can be far off, and in four salts with nearly degenerate d orbitals Fe's Mössbauer splittings were mostly 1.6 to 3 times too large."}, "notes": ["The gradients are for atoms at rest. Vzz is the tensor's principal value of largest size. A coupling is the size of eQVzz/h, for the isotope's tabulated quadrupole moment Q (Stone, IAEA, INDC(NDS)-0833, 2021).", "The gradients are those of the magnetic state, whose order, uneven filling of the orbitals or slight distortion can give a site a gradient or an asymmetry that the structure's symmetry forbids. Where it makes a site's atoms differ, the largest is given. An NQR line leaves out the hyperfine field of that order, which would split it.", "The remaining notes are on the crystal's structure and ground state.", "r²SCAN can give a metal moments that are too large, or that the real one lacks, and can choose the wrong order."], "caution": "Some of these results are doubtful; see the notes after them.", "values": {"sites": {"Ca": {"Vzz_1e21_V_per_m2": -1.0, "asymmetry": 0.0, "Vzz_axis": "along c", "isotope": "43Ca", "quadrupole_coupling_size_MHz": 0.991, "highest_NQR_line_MHz": 0.212}, "Y": {"Vzz_1e21_V_per_m2": 3.7, "asymmetry": 0.0}}}, "structure": {"cell": {"a": 3.78, "c": 15.215}, "sites": [["Ca", "2a", 0, 0, 0], ["Y", "4e", 0, 0, 0.3227]], "relaxed_in": "r²SCAN", "starting_structure": "a calculated one from the Alexandria database"}, "ground_state": {"method": "r²SCAN", "program": "dft", "energy_above_hull_meV_per_atom": 96, "magnetic_order": "ferromagnetic"}, "notes_on_the_results": {"notes": ["At Y, a coarser mesh of k-points may change the gradient by up to a quarter, or by 0.04 × 10²¹ V/m² where it is small.", "The remaining notes are on the crystal's structure and ground state.", "Another structure of this formula, one built by analogy in space group C2/m, lies 43 meV per atom below the crystal."]}, "run_times": {"this_property": ["r²SCAN single point with electric field gradients, 2 runs (3 atoms, spin-polarised): 23 s (3,888 k-points) and 43 s (9,000 k-points) on 16 vCPUs (AMD EPYC)."]}}